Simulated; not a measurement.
{"formula": "VMoPd3", "space_group": "C2/m", "property": "plasma frequency and Fermi velocity", "method": {"name": "r²SCAN", "program": "The DFT code and BoltzTraP2 26.3.1", "known_error": "In our tests on 28 metals, its plasma frequencies missed the measured ones by 13% in the median and were mostly too high, most of all in the magnets Fe and FeSn, at 1.7 and 2.6 times the measured."}, "notes": ["BoltzTraP2 interpolated the bands from 16930 irreducible k-points. The sums over the Fermi surface are at 300 K, without spin–orbit coupling, averaged over magnetic domains. The plasma frequency is Drude's, unscreened. All electrons are taken to have one mean free path λ, which isn't calculated. Correlations that make electrons heavier are left out.", "These are the figures of the magnetic order that is given, and can change much with that order.", "The remaining notes are on the crystal's structure and ground state.", "r²SCAN can give a metal moments that are too large, or that the real one lacks, and can choose the wrong order."], "structure": {"cell": {"a": 14.177, "b": 3.835, "c": 5.563, "beta": 102.27}, "sites": [["V", "4i", 0.1019, 0, 0.0475], ["Mo", "4i", 0.2976, 0, 0.6324], ["Pd", "4i", 0.1022, 0, 0.5519], ["Pd", "4i", 0.2994, 0, 0.1431], ["Pd", "4i", 0.4969, 0, 0.7584]], "relaxed_in": "r²SCAN", "starting_structure": "a calculated one from the Alexandria database"}, "values": {"plasma_frequency_eV": 2.6, "rms_fermi_velocity_1e5_m_per_s": 2.17, "resistivity_times_mean_free_path_1e-16_ohm_m2": 17.6, "lowest_plasma_frequency_eV": 2.18, "highest_plasma_frequency_eV": 3.27, "resistivity_times_mean_free_path_along_best_axis_1e-16_ohm_m2": 12.1, "resistivity_times_mean_free_path_along_worst_axis_1e-16_ohm_m2": 23.3}, "ground_state": {"method": "r²SCAN", "program": "dft", "energy_above_hull_meV_per_atom": 100, "magnetic_order": "antiferromagnetic"}, "notes_on_the_results": {"notes": ["The plasma frequency is 3.27 eV along c, 2.20 along b and 2.18 normal to the bc plane, with a root mean square of 2.60. On their own k-mesh, these sums have 0.81 states per eV and atom at the Fermi level.", "The resistivity times λ is 12.1 × 10⁻¹⁶ Ω m² along c, 22.4 along b and 23.3 normal to the bc plane, with a harmonic mean of 17.6."]}, "run_times": {"this_property": ["r²SCAN single point with band energies, 121 runs (20 atoms, 315 k-points, spin-polarised): from 75 s (bands at 268 k-points) to 6.7 min (bands at 270 k-points) on 16 vCPUs, summing to 5.2 h.", "BoltzTraP2, band interpolation and Boltzmann transport, 4 runs (20 atoms, 30 bands): from 5 s (128 irreducible k-points) to 55 s (2,926 irreducible k-points) on 4 vCPUs (Intel Xeon), summing to 75 s.", "BoltzTraP2, band interpolation and Boltzmann transport, 2 runs (20 atoms, 30 bands): 5.5 min (8,102 irreducible k-points) and 16 min (16,930 irreducible k-points) on 32 vCPUs.", "Together these used 95 vCPU-hours."]}}